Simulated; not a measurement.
{"formula": "C14H15ClN4O", "space_group": "P-1", "property": "electric field gradients and quadrupole couplings", "method": {"name": "r²SCAN+rVV10", "program": "dft", "known_error": "In our tests on 74 crystals, 83 quadrupole couplings of various elements lay typically 10% from the measured ones, and within 25% four times in five, though small ones can be far off."}, "notes": ["The gradients are for atoms at rest. Vzz is the tensor's principal value of largest size. A coupling is the size of eQVzz/h, for the isotope's tabulated quadrupole moment Q (Stone, IAEA, INDC(NDS)-0833, 2021). A site's number counts its element's sites in the structure's order.", "Our tests had no ²H, and no ¹⁴N in a molecule. Where water or a CH₃, NH₃ or NH₄ group turns, a measured coupling is an average, and can be far smaller.", "The remaining notes are on the crystal's structure and ground state.", "In a crystal of molecules, the gap in r²SCAN+rVV10 was typically 35 to 45% narrower than by G₀W₀ in our tests."], "caution": "Some of these results are doubtful; see the notes after them.", "structure": {"cell": {"a": 7.901, "b": 7.913, "c": 11.172, "alpha": 91.69, "beta": 107, "gamma": 91.54}, "sites": [["C", "2i", 0.0338, 0.231, 0.3392], ["C", "2i", 0.0408, 0.6087, 0.6434], ["C", "2i", 0.0516, 0.9342, 0.6652], ["C", "2i", 0.1767, 0.8842, 0.0814], ["C", "2i", 0.1737, 0.7159, 0.1138], ["C", "2i", 0.217, 0.2229, 0.3567], ["C", "2i", 0.2192, 0.9487, 0.4074], ["C", "2i", 0.23, 0.9284, 0.9781], ["C", "2i", 0.2255, 0.592, 0.0423], ["C", "2i", 0.2829, 0.8049, 0.9062], ["C", "2i", 0.2804, 0.6368, 0.9397], ["C", "2i", 0.3085, 0.1206, 0.6844], ["C", "2i", 0.3377, 0.2537, 0.7893], ["C", "2i", 0.3464, 0.8508, 0.7959], ["H", "2i", 0.0387, 0.5036, 0.3465], ["H", "2i", 0.1356, 0.9817, 0.1361], ["H", "2i", 0.1317, 0.6824, 0.1944], ["H", "2i", 0.2112, 0.286, 0.8034], ["H", "2i", 0.2285, 0.0597, 0.9526], ["H", "2i", 0.2217, 0.1688, 0.5989], ["H", "2i", 0.2228, 0.4604, 0.0662], ["H", "2i", 0.2567, 0.7297, 0.4979], ["H", "2i", 0.3221, 0.5407, 0.8846], ["H", "2i", 0.3693, 0.7364, 0.7468], ["H", "2i", 0.3974, 0.3672, 0.7629], ["H", "2i", 0.4269, 0.2123, 0.877], ["H", "2i", 0.4345, 0.089, 0.6689], ["H", "2i", 0.4475, 0.8476, 0.5055], ["H", "2i", 0.4729, 0.922, 0.8295], ["O", "2i", 0.1762, 0.589, 0.6122], ["N", "2i", 0.0439, 0.93, 0.3742], ["N", "2i", 0.2282, 0.9611, 0.709], ["N", "2i", 0.3109, 0.0889, 0.3873], ["N", "2i", 0.317, 0.8205, 0.4604], ["Cl", "2i", 0.3409, 0.4047, 0.3461]], "relaxed_in": "r²SCAN+rVV10", "starting_structure": "a measured one from the Crystallography Open Database"}, "values": {"sites": {"C1": {"Vzz_1e21_V_per_m2": -0.56, "asymmetry": 0.86}, "C2": {"Vzz_1e21_V_per_m2": 4.52, "asymmetry": 0.28}, "C3": {"Vzz_1e21_V_per_m2": 2.56, "asymmetry": 0.44}, "C4": {"Vzz_1e21_V_per_m2": 3.05, "asymmetry": 0.14}, "C5": {"Vzz_1e21_V_per_m2": 2.99, "asymmetry": 0.12}, "C6": {"Vzz_1e21_V_per_m2": -3.37, "asymmetry": 0.1}, "C7": {"Vzz_1e21_V_per_m2": 2.64, "asymmetry": 0.37}, "C8": {"Vzz_1e21_V_per_m2": 2.72, "asymmetry": 0.16}, "C9": {"Vzz_1e21_V_per_m2": 3.04, "asymmetry": 0.14}, "C10": {"Vzz_1e21_V_per_m2": 2.64, "asymmetry": 0.5}, "C11": {"Vzz_1e21_V_per_m2": 2.89, "asymmetry": 0.11}, "C12": {"Vzz_1e21_V_per_m2": 3.41, "asymmetry": 0.33}, "C13": {"Vzz_1e21_V_per_m2": 0.6, "asymmetry": 0.11}, "C14": {"Vzz_1e21_V_per_m2": 3.33, "asymmetry": 0.42}, "H1": {"Vzz_1e21_V_per_m2": 2.52, "asymmetry": 0.05, "isotope": "2H", "quadrupole_coupling_size_MHz": 0.174, "highest_NQR_line_MHz": 0.133}, "H2": {"Vzz_1e21_V_per_m2": 2.9, "asymmetry": 0.06, "isotope": "2H", "quadrupole_coupling_size_MHz": 0.201, "highest_NQR_line_MHz": 0.153}, "H3": {"Vzz_1e21_V_per_m2": 2.89, "asymmetry": 0.06, "isotope": "2H", "quadrupole_coupling_size_MHz": 0.2, "highest_NQR_line_MHz": 0.153}, "H4": {"Vzz_1e21_V_per_m2": 2.79, "asymmetry": 0.02, "isotope": "2H", "quadrupole_coupling_size_MHz": 0.193, "highest_NQR_line_MHz": 0.146}, "H5": {"Vzz_1e21_V_per_m2": 2.87, "asymmetry": 0.06, "isotope": "2H", "quadrupole_coupling_size_MHz": 0.199, "highest_NQR_line_MHz": 0.152}, "H6": {"Vzz_1e21_V_per_m2": 2.75, "asymmetry": 0.07, "isotope": "2H", "quadrupole_coupling_size_MHz": 0.19, "highest_NQR_line_MHz": 0.146}, "H7": {"Vzz_1e21_V_per_m2": 2.89, "asymmetry": 0.06, "isotope": "2H", "quadrupole_coupling_size_MHz": 0.2, "highest_NQR_line_MHz": 0.153}, "H8": {"Vzz_1e21_V_per_m2": 3.25, "asymmetry": 0.16, "isotope": "2H", "quadrupole_coupling_size_MHz": 0.225, "highest_NQR_line_MHz": 0.178}, "H9": {"Vzz_1e21_V_per_m2": 2.9, "asymmetry": 0.07, "isotope": "2H", "quadrupole_coupling_size_MHz": 0.2, "highest_NQR_line_MHz": 0.154}, "H10": {"Vzz_1e21_V_per_m2": 2.61, "asymmetry": 0.06, "isotope": "2H", "quadrupole_coupling_size_MHz": 0.18, "highest_NQR_line_MHz": 0.138}, "H11": {"Vzz_1e21_V_per_m2": 2.81, "asymmetry": 0.05, "isotope": "2H", "quadrupole_coupling_size_MHz": 0.194, "highest_NQR_line_MHz": 0.148}, "H12": {"Vzz_1e21_V_per_m2": 2.78, "asymmetry": 0.02, "isotope": "2H", "quadrupole_coupling_size_MHz": 0.192, "highest_NQR_line_MHz": 0.145}, "H13": {"Vzz_1e21_V_per_m2": 2.65, "asymmetry": 0.06, "isotope": "2H", "quadrupole_coupling_size_MHz": 0.183, "highest_NQR_line_MHz": 0.14}, "H14": {"Vzz_1e21_V_per_m2": 3.12, "asymmetry": 0.18, "isotope": "2H", "quadrupole_coupling_size_MHz": 0.215, "highest_NQR_line_MHz": 0.171}, "H15": {"Vzz_1e21_V_per_m2": 2.66, "asymmetry": 0.09, "isotope": "2H", "quadrupole_coupling_size_MHz": 0.184, "highest_NQR_line_MHz": 0.142}, "O": {"Vzz_1e21_V_per_m2": -17.1, "asymmetry": 0.12, "isotope": "17O", "quadrupole_coupling_size_MHz": 10.6, "highest_NQR_line_MHz": 3.17}, "N1": {"Vzz_1e21_V_per_m2": -7.06, "asymmetry": 0.61, "isotope": "14N", "quadrupole_coupling_size_MHz": 3.49, "highest_NQR_line_MHz": 3.14}, "N2": {"Vzz_1e21_V_per_m2": -8.62, "asymmetry": 0.07, "isotope": "14N", "quadrupole_coupling_size_MHz": 4.26, "highest_NQR_line_MHz": 3.27}, "N3": {"Vzz_1e21_V_per_m2": -6.56, "asymmetry": 0.57, "isotope": "14N", "quadrupole_coupling_size_MHz": 3.24, "highest_NQR_line_MHz": 2.89}, "N4": {"Vzz_1e21_V_per_m2": -6.38, "asymmetry": 0.42, "isotope": "14N", "quadrupole_coupling_size_MHz": 3.15, "highest_NQR_line_MHz": 2.7}, "Cl": {"Vzz_1e21_V_per_m2": 34.6, "asymmetry": 0.2, "Vzz_axis": "towards a neighbouring C", "isotope": "35Cl", "quadrupole_coupling_size_MHz": 68.3, "highest_NQR_line_MHz": 34.4}}}, "ground_state": {"method": "r²SCAN+rVV10", "program": "dft", "energy_above_hull_meV_per_atom": 226, "magnetic_order": "none"}, "notes_on_the_results": {"notes": ["By Löwdin's projections, Cl's p orbital along the axis of Vzz holds 1.27 electrons, and the two across it 1.92 each on average. These counts move charge from anions to cations, so they compare only between sites with like neighbours, and to about 0.03 electron. In our tests such counts followed large changes of a gradient, but not always those of about 10%.", "Where the asymmetry is near 1, Vzz's sign and axis say little."]}, "run_times": {"this_property": ["r²SCAN+rVV10 single point with electric field gradients (70 atoms, 72 k-points): 31 s on 16 vCPUs (AMD EPYC).", "r²SCAN+rVV10 single point (70 atoms, 72 k-points): 70 s on 16 vCPUs (Intel Xeon).", "Together these used 27 vCPU-minutes."]}}